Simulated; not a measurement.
{"series": "Core levels of the products of the adsorption of fluorinating gases on aminated monoclinic HfO₂(001), with 3.8 bridging NH₂ and 3.8 bridging OH per nm²", "what_changes": "the gas", "about": "These values are gathered from the members' own records, and the series may have further members that aren't given here. A pair of members is compared in the methods that have both. The methods disagree on it if two put it in opposite orders, each by more than any stated margin, and it's otherwise too close to tell if one is within that margin. Signs are counted likewise. A percentage is null where the mean size is within the margin. Agreement between methods doesn't show that they're right.", "quantities": [{"quantity": "F 1s binding energy from the clean face's vacuum level, in eV", "methods_and_checks": ["Plane-wave PAW DFT in VASP 6.6.1, as the difference of total energies with and without a core hole, corrected on a surface for the hole's periodic images. Each functional takes the same structure, which r²SCAN+rVV10 in our DFT code relaxed, mostly from a learned potential's proposal. Each element's binding energies are tied to one measured line, so the functionals' agreement on their size shows little, and it's their changes between members that test them. The runs have a frozen core, and on our test molecules r²SCAN's 2p shifts of Al, Si, P and S were on average 6 to 7% larger than all-electron PySCF's, by up to 0.6 eV, and some metals' were off by as large a share or more. A small shift whose initial- and final-state parts nearly cancel can be off by a larger one. A member with unlike atoms of an element gives the sort that its note names. Unless the quantity names an element, that atom can be of another element from one member to the next, as the one that binds comes first. Outside metals each face has its own zero, its vacuum level, so a change of binding energy between faces includes that of their potentials, and spectra wouldn't show it as it stands. Members can differ in their site and coverage, and their own records have the known errors."], "members": [{"member": "HF", "note": "1s of F, bonded to 2 Hf of the surface; its sort is unchecked against measurements", "r²SCAN": 689.32, "HSE06": 689.25, "PBEsol": 689.29}, {"member": "F2", "note": "1s of F, bonded to 2 Hf of the surface; its sort is unchecked against measurements", "r²SCAN": 689.36, "HSE06": 689.28, "PBEsol": 689.33}, {"member": "NF3", "note": "1s of F, bonded to 2 Hf of the surface; its sort is unchecked against measurements", "r²SCAN": 689.27, "HSE06": 689.19, "PBEsol": 689.23}, {"member": "ClF3", "note": "1s of F, bonded to Hf of the surface; its sort is unchecked against measurements", "r²SCAN": 688.04, "HSE06": 687.94, "PBEsol": 688.1}, {"member": "XeF2", "note": "1s of F, bonded to Hf of the surface; its sort is unchecked against measurements", "r²SCAN": 687.76, "HSE06": 687.66, "PBEsol": 687.82}], "agreement": {"margin": 0.1, "all methods": {"on_each_member's_sign": {"agree": 5, "disagree": 0}, "on_each_pair's_order": {"agree": 7, "disagree": 0, "too_close_to_tell": 3}}, "HSE06 against r²SCAN": {"on_each_member's_sign": {"agree": 5, "disagree": 0}, "on_each_pair's_order": {"agree": 7, "disagree": 0, "too_close_to_tell": 3}, "mean_difference": -0.086, "mean_absolute_difference_as_percent_of_the_mean_size": 0.0, "mean_absolute_difference_in_changes_between_members_as_percent_of_their_mean_size": 1.8}, "PBEsol against r²SCAN": {"on_each_member's_sign": {"agree": 5, "disagree": 0}, "on_each_pair's_order": {"agree": 7, "disagree": 0, "too_close_to_tell": 3}, "mean_difference": 0.004, "mean_absolute_difference_as_percent_of_the_mean_size": 0.0, "mean_absolute_difference_in_changes_between_members_as_percent_of_their_mean_size": 6.5}}}, {"quantity": "shift of the named atom's line from the free molecule's, in eV", "methods_and_checks": ["Plane-wave PAW DFT in VASP 6.6.1, as the difference of total energies with and without a core hole, corrected on a surface for the hole's periodic images. Each functional takes the same structure, which r²SCAN+rVV10 in our DFT code relaxed, mostly from a learned potential's proposal. Each element's binding energies are tied to one measured line, so the functionals' agreement on their size shows little, and it's their changes between members that test them. The runs have a frozen core, and on our test molecules r²SCAN's 2p shifts of Al, Si, P and S were on average 6 to 7% larger than all-electron PySCF's, by up to 0.6 eV, and some metals' were off by as large a share or more. A small shift whose initial- and final-state parts nearly cancel can be off by a larger one. A member with unlike atoms of an element gives the sort that its note names. Unless the quantity names an element, that atom can be of another element from one member to the next, as the one that binds comes first. Outside metals each face has its own zero, its vacuum level, so a change of binding energy between faces includes that of their potentials, and spectra wouldn't show it as it stands. Members can differ in their site and coverage, and their own records have the known errors."], "members": [{"member": "HF", "note": "1s of F, bonded to 2 Hf of the surface; counted from free HF's F bonded to H; its sort is unchecked against measurements", "r²SCAN": -4.99, "HSE06": -5.06, "PBEsol": -5.02}, {"member": "F2", "note": "1s of F, bonded to 2 Hf of the surface; counted from free F2's F bonded to F; its sort is unchecked against measurements", "r²SCAN": -7.39, "HSE06": -7.45, "PBEsol": -7.51}, {"member": "NF3", "note": "1s of F, bonded to 2 Hf of the surface; counted from free NF3's F bonded to N; its sort is unchecked against measurements", "r²SCAN": -5.53, "HSE06": -5.67, "PBEsol": -5.55}, {"member": "ClF3", "note": "1s of F, bonded to Hf of the surface; counted from free ClF3's F bonded to Cl (the mean of 3 such atoms, at 693.16 eV in r²SCAN, which lie from 692.35 to 694.77); its sort is unchecked against measurements", "r²SCAN": -5.12, "HSE06": -5.17, "PBEsol": -5.08}, {"member": "XeF2", "note": "1s of F, bonded to Hf of the surface; counted from free XeF2's F bonded to Xe; its sort is unchecked against measurements", "r²SCAN": -3.58, "HSE06": -3.56, "PBEsol": -3.64}], "agreement": {"margin": 0.1, "all methods": {"on_each_member's_sign": {"agree": 5, "disagree": 0}, "on_each_pair's_order": {"agree": 9, "disagree": 0, "too_close_to_tell": 1}}, "HSE06 against r²SCAN": {"on_each_member's_sign": {"agree": 5, "disagree": 0}, "on_each_pair's_order": {"agree": 10, "disagree": 0}, "mean_difference": -0.06, "mean_absolute_difference_as_percent_of_the_mean_size": 1.3, "mean_absolute_difference_in_changes_between_members_as_percent_of_their_mean_size": 4.2}, "PBEsol against r²SCAN": {"on_each_member's_sign": {"agree": 5, "disagree": 0}, "on_each_pair's_order": {"agree": 9, "disagree": 0, "too_close_to_tell": 1}, "mean_difference": -0.038, "mean_absolute_difference_as_percent_of_the_mean_size": 1.0, "mean_absolute_difference_in_changes_between_members_as_percent_of_their_mean_size": 4.4}}}, {"quantity": "shift from the substrate's own line, of a surface atom that the species has changed, in eV", "methods_and_checks": ["Plane-wave PAW DFT in VASP 6.6.1, as the difference of total energies with and without a core hole, corrected on a surface for the hole's periodic images. Each functional takes the same structure, which r²SCAN+rVV10 in our DFT code relaxed, mostly from a learned potential's proposal. Each element's binding energies are tied to one measured line, so the functionals' agreement on their size shows little, and it's their changes between members that test them. The runs have a frozen core, and on our test molecules r²SCAN's 2p shifts of Al, Si, P and S were on average 6 to 7% larger than all-electron PySCF's, by up to 0.6 eV, and some metals' were off by as large a share or more. A small shift whose initial- and final-state parts nearly cancel can be off by a larger one. A member with unlike atoms of an element gives the sort that its note names. Unless the quantity names an element, that atom can be of another element from one member to the next, as the one that binds comes first. Outside metals each face has its own zero, its vacuum level, so a change of binding energy between faces includes that of their potentials, and spectra wouldn't show it as it stands. Members can differ in their site and coverage, and their own records have the known errors."], "members": [{"member": "HF", "note": "4f7/2 of surface Hf bonded to 5 O and N, and to F of the species; its sort is unchecked against measurements", "r²SCAN": 0.08, "HSE06": 0.08, "PBEsol": 0.08}, {"member": "F2", "note": "4f7/2 of surface Hf bonded to 5 O and N, and to F of the species; its sort is unchecked against measurements", "r²SCAN": 0.09, "HSE06": 0.1, "PBEsol": 0.08}, {"member": "NF3", "note": "4f7/2 of surface Hf bonded to 5 O and N, and to F of the species; its sort is unchecked against measurements", "r²SCAN": 0.12, "HSE06": 0.13, "PBEsol": 0.12}, {"member": "ClF3", "note": "4f7/2 of surface Hf bonded to 5 O and N, and to F of the species; the mean of 1 at -0.12 and 1 at 0.30 in r²SCAN; its sort is unchecked against measurements", "r²SCAN": 0.09, "HSE06": 0.1, "PBEsol": 0.08}, {"member": "XeF2", "note": "4f7/2 of surface Hf bonded to 5 O and N, and to F of the species; its sort is unchecked against measurements", "r²SCAN": -0.17, "HSE06": -0.18, "PBEsol": -0.15}], "agreement": {"margin": 0.1, "all methods": {"on_each_member's_sign": {"agree": 2, "disagree": 0, "too_close_to_tell": 3}, "on_each_pair's_order": {"agree": 4, "disagree": 0, "too_close_to_tell": 6}}, "HSE06 against r²SCAN": {"on_each_member's_sign": {"agree": 2, "disagree": 0, "too_close_to_tell": 3}, "on_each_pair's_order": {"agree": 4, "disagree": 0, "too_close_to_tell": 6}, "mean_difference": 0.004, "mean_absolute_difference_as_percent_of_the_mean_size": 7.3, "mean_absolute_difference_in_changes_between_members_as_percent_of_their_mean_size": 8.5}, "PBEsol against r²SCAN": {"on_each_member's_sign": {"agree": 2, "disagree": 0, "too_close_to_tell": 3}, "on_each_pair's_order": {"agree": 4, "disagree": 0, "too_close_to_tell": 6}, "mean_difference": 0.0, "mean_absolute_difference_as_percent_of_the_mean_size": 7.3, "mean_absolute_difference_in_changes_between_members_as_percent_of_their_mean_size": 11.9}}}]}